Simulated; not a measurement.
{"formula": "Zr3Pd4Bi2Sb2", "space_group": "I-42m", "property": "band gap under pressure", "method": {"name": "r²SCAN, from cells of slightly less and more volume with the shape and atoms relaxed, at 0 K", "program": "dft", "known_error": "In our tests of r²SCAN on nine mostly stiff crystals without moments, the gap's dE/d ln V was on average 1.0 eV from the measured one and its dE/dP 7 meV per GPa, though a soft crystal's error per GPa can be many times that."}, "notes": ["The slopes leave out spin–orbit coupling, which can change them.", "The remaining notes are on the crystal's structure and ground state.", "Without spin–orbit coupling, the gap in r²SCAN of a compound of Pb, Bi or Po can be far wider than the real one, as it is in PbTe and Bi₂Te₃."], "caution": "Some of these results are doubtful; see the notes after them.", "structure": {"cell": {"a": 6.389, "c": 12.739}, "sites": [["Zr", "2a", 0, 0, 0], ["Zr", "4d", 0, 0.5, 0.25], ["Pd", "8i", 0.2383, 0.2383, 0.1331], ["Bi", "4c", 0, 0.5, 0], ["Sb", "4e", 0, 0, 0.2604]], "relaxed_in": "r²SCAN", "starting_structure": "a calculated one from the Open Quantum Materials Database"}, "values": {"gap_slope_with_pressure_meV_per_GPa": 15.0, "gap_slope_with_log_volume_eV": -1.58, "least_direct_gap_slope_with_log_volume_eV": -0.83, "hydrostatic_bulk_modulus_GPa": 105}, "ground_state": {"method": "r²SCAN", "program": "dft", "energy_above_hull_meV_per_atom": 0, "band_gap_eV": 0.5, "band_gap_with_spin_orbit_eV": 0.49, "magnetic_order": "none"}, "notes_on_the_results": {"notes": ["With 2% less and more volume (steps of 0.02 in ln V), and the shape and atoms relaxed, the pressure changes by +2.20 and −1.99 GPa, which is a bulk modulus of 105 GPa. Each 1% of volume changes a by 0.32% and c by 0.35%.", "The r²SCAN gap changes by +30 meV when squeezed and by −33 meV when stretched, so dE/d ln V is −1.58 eV and dE/dP is 15.0 meV per GPa.", "The least direct gap changes by +17 meV when squeezed and by −16 meV when stretched, so its dE/d ln V is −0.83 eV and its dE/dP is 7.9 meV per GPa.", "A slope of under 1 eV in the volume is within the method's error, so even its sign is unsure."]}, "run_times": {"this_property": ["r²SCAN relaxation in a fixed cell, 5 runs (11 atoms, 147 k-points): from 9 s (1 step) to 22 s (4 steps) on 16 vCPUs (AMD EPYC), summing to 79 s.", "r²SCAN single point with band energies, 3 runs (11 atoms, 5×5×5 k-mesh, bands at 33 k-points): 28 to 39 s each on 4 vCPUs (AMD EPYC), summing to 96 s.", "Together these used 27 vCPU-minutes."]}}